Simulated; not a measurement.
{"formula": "Cs2NaCuF6", "space_group": "Fm-3m", "property": "effective masses", "method": {"name": "r²SCAN without spin–orbit coupling or phonons, as the bare bands' conductivity masses, averaged over each edge's carriers at 300 K", "program": "The DFT code and BoltzTraP2 26.3.1"}, "notes": ["The distance to the next band is the least at one k-point, among the states within 0.1 eV of the edge.", "The masses are averaged over magnetic domains.", "The moments are held in their order, which a real crystal may have lost at 300 K. Another order, even of nearly the same energy, can halve or double a heavy mass.", "The remaining notes are on the crystal's structure and ground state.", "r²SCAN can choose the wrong magnetic order, or give one to a crystal that really has none."], "caution": "Some of these results are doubtful; see the notes after them.", "values": {"electron_mass_mₑ": 6.5, "electron_density_of_states_mass_mₑ": 6.8, "effective_density_of_conduction_states_at_300_K_per_cm3": 4.4e+20, "distance_to_the_next_conduction_band_of_its_spin_eV": 0.03, "hole_mass_mₑ": 14, "hole_density_of_states_mass_mₑ": 12, "effective_density_of_valence_states_at_300_K_per_cm3": 1.1e+21, "distance_to_the_next_valence_band_of_its_spin_eV": 0.0}, "structure": {"cell": {"a": 8.654}, "sites": [["Cs", "8c", 0.25, 0.25, 0.25], ["Na", "4a", 0, 0, 0], ["Cu", "4b", 0.5, 0.5, 0.5], ["F", "24e", 0.2786, 0, 0]], "relaxed_in": "r²SCAN", "starting_structure": "a calculated one from the Alexandria database"}, "ground_state": {"method": "r²SCAN", "program": "dft", "energy_above_hull_meV_per_atom": 0, "magnetic_order": "antiferromagnetic"}, "notes_on_the_results": {"notes": ["The gap of these bands, 2.10 eV, is well under HSE06's, 4.06, but HSE06 can overstate the gaps of such compounds, so either may be the nearer.", "The magnetic cell is twice as large as the crystal's primitive cell. That folds the bands, so the next band can be the same one, brought from another wavevector.", "The remaining notes are on the crystal's structure and ground state.", "Without a U, the gap in r²SCAN of a compound with moments on an open d shell can be several times too narrow."], "on_the_method": {"known_error": "We have no test on magnets or on bands as narrow as its electrons' and holes', whose masses depend strongly on the functional, and whose real carriers often hop as small polarons."}}, "run_times": {"this_property": ["r²SCAN single point with band energies, 5 runs (20 atoms, 108 k-points, spin-polarised): from 6 s (bands at 1 k-point) to 43 s (bands at 320 k-points) on 16 vCPUs (AMD EPYC), summing to 1.9 min.", "BoltzTraP2, band interpolation and Boltzmann transport (20 atoms, 24 bands, 121 irreducible k-points): 7 s on 4 vCPUs (Intel Xeon).", "Together these used 30 vCPU-minutes."]}}